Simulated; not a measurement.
{"formula": "Zr3Fe3CuGe2", "space_group": "P-62m", "property": "electric field gradients and quadrupole couplings", "method": {"name": "r²SCAN", "program": "dft", "known_error": "In our tests on 74 crystals, none a known magnet or with a U, 83 quadrupole couplings lay typically 10% from the measured ones, but small ones can be far off, and in four salts with nearly degenerate d orbitals Fe's Mössbauer splittings were mostly 1.6 to 3 times too large."}, "notes": ["The gradients are for atoms at rest. Vzz is the tensor's principal value of largest size. A coupling is the size of eQVzz/h, for the isotope's tabulated quadrupole moment Q (Stone, IAEA, INDC(NDS)-0833, 2021).", "The gradients are those of the magnetic state, whose order, uneven filling of the orbitals or slight distortion can give a site a gradient or an asymmetry that the structure's symmetry forbids. Where it makes a site's atoms differ, the largest is given. An NQR line leaves out the hyperfine field of that order, which would split it.", "The remaining notes are on the crystal's structure and ground state.", "r²SCAN puts the magnetic metals Cr, Fe and Co too low in energy beside many of their compounds, so one that has been made can seem unstable, most of all where that element is among its competing phases.", "r²SCAN can give a metal moments that are too large, or that the real one lacks, and can choose the wrong order."], "caution": "Some of these results are doubtful; see the notes after them.", "values": {"sites": {"Zr": {"Vzz_1e21_V_per_m2": 1.55, "asymmetry": 0.97, "isotope": "91Zr", "quadrupole_coupling_size_MHz": 6.59, "highest_NQR_line_MHz": 1.75}, "Fe": {"Vzz_1e21_V_per_m2": 2.45, "asymmetry": 0.03}, "Cu": {"Vzz_1e21_V_per_m2": -3.44, "asymmetry": 0.0, "Vzz_axis": "along c", "isotope": "63Cu", "quadrupole_coupling_size_MHz": 18.3, "highest_NQR_line_MHz": 9.15}, "Ge": {"Vzz_1e21_V_per_m2": -2.62, "asymmetry": 0.0, "isotope": "73Ge", "quadrupole_coupling_size_MHz": 12.4, "highest_NQR_line_MHz": 2.07}}}, "structure": {"cell": {"a": 6.649, "c": 3.814}, "sites": [["Zr", "3f", 0.4011, 0, 0], ["Fe", "3g", 0.7648, 0, 0.5], ["Cu", "1a", 0, 0, 0], ["Ge", "2d", "1/3", "2/3", 0.5]], "relaxed_in": "r²SCAN", "starting_structure": "a calculated one from the Alexandria database"}, "ground_state": {"method": "r²SCAN", "program": "dft", "energy_above_hull_meV_per_atom": 73, "magnetic_order": "ferromagnetic"}, "notes_on_the_results": {"notes": ["By Löwdin's projections, Cu's d orbitals hold 9.64 electrons, and dxy + dx²−y² − (dxz + dyz)/2 − dz² is −0.01, with z along the axis of Vzz. These counts move charge from anions to cations, so they compare only between sites with like neighbours, and to about 0.03 electron. A positive imbalance makes Vzz more positive, but uneven p orbitals, which aren't counted, often outweigh it.", "At Zr, Fe and Ge, a coarser mesh of k-points may change the gradient by up to a quarter, or by 0.04 × 10²¹ V/m² where it is small.", "Where the asymmetry is near 1, Vzz's sign and axis say little."]}, "run_times": {"this_property": ["r²SCAN single point with electric field gradients, 2 runs (9 atoms, spin-polarised): 50 s (3,087 k-points) and 75 s (1,700 k-points) on 16 vCPUs.", "r²SCAN single point (9 atoms, 832 k-points, spin-polarised): 4.5 min on 4 vCPUs (Intel Xeon).", "Together these used 51 vCPU-minutes."]}}